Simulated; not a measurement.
{"formula": "BiSc4N3", "space_group": "P6_3/mmc", "property": "plasma frequency and Fermi velocity", "method": {"name": "r²SCAN", "program": "The DFT code and BoltzTraP2 26.3.1", "known_error": "In our tests on 28 metals, its plasma frequencies missed the measured ones by 13% in the median and were mostly too high, most of all in the magnets Fe and FeSn, at 1.7 and 2.6 times the measured."}, "notes": ["BoltzTraP2 interpolated the bands from 588 irreducible k-points. The sums over the Fermi surface are at 300 K, without spin–orbit coupling. The plasma frequency is Drude's, unscreened. All electrons are taken to have one mean free path λ, which isn't calculated. Correlations that make electrons heavier are left out."], "values": {"plasma_frequency_eV": 4.42, "rms_fermi_velocity_1e5_m_per_s": 5.75, "resistivity_times_mean_free_path_1e-16_ohm_m2": 16.3, "lowest_plasma_frequency_eV": 2.53, "highest_plasma_frequency_eV": 5.11, "resistivity_times_mean_free_path_along_best_axis_1e-16_ohm_m2": 12.8, "resistivity_times_mean_free_path_along_worst_axis_1e-16_ohm_m2": 35.7}, "structure": {"cell": {"a": 3.29, "c": 24.585}, "sites": [["Bi", "2c", "1/3", "2/3", 0.25], ["Sc", "4e", 0, 0, 0.15], ["Sc", "4f", "1/3", "2/3", 0.05], ["N", "2a", 0, 0, 0], ["N", "4f", "1/3", "2/3", 0.6072]], "relaxed_in": "r²SCAN", "starting_structure": "a calculated one from the Open Quantum Materials Database"}, "ground_state": {"method": "r²SCAN", "program": "dft", "energy_above_hull_meV_per_atom": 129, "magnetic_order": "none"}, "notes_on_the_results": {"notes": ["The plasma frequency is 5.11 eV in the ab plane and 2.53 along c, with a root mean square of 4.42. On their own k-mesh, these sums have 0.33 states per eV and atom at the Fermi level.", "The resistivity times λ is 12.8 × 10⁻¹⁶ Ω m² in the ab plane and 35.7 along c, with a harmonic mean of 16.3."]}, "run_times": {"this_property": ["r²SCAN single point with band energies, 7 runs (16 atoms, 288 k-points): from 9 s (bands at 48 k-points) to 31 s (bands at 320 k-points) on 16 vCPUs (AMD EPYC), summing to 2.5 min.", "BoltzTraP2, band interpolation and Boltzmann transport, 4 runs (16 atoms, 8 bands): from 8 s (240 irreducible k-points) to 11 s (588 irreducible k-points) on 4 vCPUs (AMD EPYC), summing to 39 s.", "Together these used 43 vCPU-minutes."]}}